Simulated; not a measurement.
{"formula": "Y2Sc4Au3C3", "space_group": "C2/c", "property": "electric field gradients and quadrupole couplings", "method": {"name": "r²SCAN", "program": "dft", "known_error": "These runs use the DFT code's usual PAW data, as the ground state did."}, "notes": ["The gradients are for atoms at rest. Vzz is the tensor's principal value of largest size. A coupling is the size of eQVzz/h, for the isotope's tabulated quadrupole moment Q (Stone, IAEA, INDC(NDS)-0833, 2021). A site's number counts its element's sites in the structure's order.", "Spin–orbit coupling is left out, which can move the gradients at and beside Au. In our tests it moved some heavy elements' by next to nothing, and Bi's in Bi₂Se₃ by over half.", "The gradients are those of the magnetic state, whose order, uneven filling of the orbitals or slight distortion can give a site a gradient or an asymmetry that the structure's symmetry forbids. Where it makes a site's atoms differ, the largest is given. An NQR line leaves out the hyperfine field of that order, which would split it."], "caution": "The crystal's structure or ground state is in some doubt; see the notes after the results.", "values": {"sites": {"Y": {"Vzz_1e21_V_per_m2": 1.83, "asymmetry": 0.09}, "Sc1": {"Vzz_1e21_V_per_m2": 1.34, "asymmetry": 0.34, "isotope": "45Sc", "quadrupole_coupling_size_MHz": 7.15, "highest_NQR_line_MHz": 1.52}, "Sc2": {"Vzz_1e21_V_per_m2": 1.34, "asymmetry": 0.5, "isotope": "45Sc", "quadrupole_coupling_size_MHz": 7.14, "highest_NQR_line_MHz": 1.49}, "Au1": {"Vzz_1e21_V_per_m2": 33.1, "asymmetry": 0.1, "Vzz_axis": "at 38° to its shortest bond (to Sc)", "isotope": "197Au", "quadrupole_coupling_size_MHz": 438, "highest_NQR_line_MHz": 220}, "Au2": {"Vzz_1e21_V_per_m2": 22.2, "asymmetry": 0.18, "Vzz_axis": "at 36° to its shortest bond (to Sc)", "isotope": "197Au", "quadrupole_coupling_size_MHz": 293, "highest_NQR_line_MHz": 147}, "C1": {"Vzz_1e21_V_per_m2": 0.83, "asymmetry": 0.73}, "C2": {"Vzz_1e21_V_per_m2": 0.88, "asymmetry": 0.44}}}, "structure": {"cell": {"a": 10.363, "b": 5.969, "c": 14.148, "beta": 104.2}, "sites": [["Y", "8f", 0.0447, 0.0813, 0.8901], ["Sc", "8f", 0.1119, 0.4118, 0.083], ["Sc", "8f", 0.2254, 0.4184, 0.4171], ["Au", "4e", 0, 0.4756, 0.25], ["Au", "8f", 0.2177, 0.1321, 0.2503], ["C", "4c", 0.25, 0.25, 0], ["C", "8f", 0.0845, 0.2561, 0.4991]], "relaxed_in": "r²SCAN", "starting_structure": "a calculated one from the Open Quantum Materials Database"}, "ground_state": {"method": "r²SCAN", "program": "dft", "energy_above_hull_meV_per_atom": 51, "magnetic_order": "ferromagnetic", "kind_of_order_is_decided_in_this_method": false}, "notes_on_the_results": {"notes": ["By Löwdin's projections in the DFT code, Au1's d orbitals hold 9.68 electrons, and dxy + dx²−y² − (dxz + dyz)/2 − dz² is +0.04, with z along the axis of Vzz; Au2's d orbitals hold 9.66 electrons, and dxy + dx²−y² − (dxz + dyz)/2 − dz² is +0.04, with z along the axis of Vzz. These counts move charge from anions to cations, so they compare only between sites with like neighbours, and to about 0.03 electron. A positive imbalance makes Vzz more positive, but uneven p orbitals, which aren't counted, often outweigh it.", "The gradient at Au1 and Au2 is less sure than the known error says. Those of linear gold(I) were 11 to 38% too small, and those of square-planar gold(III) up to 1.9 mm/s off, most of all where the measured one is near zero.", "At Y, Sc1, Sc2, C1 and C2, a coarser mesh of k-points may change the gradient by up to a quarter, or by 0.04 × 10²¹ V/m² where it is small.", "The remaining notes are on the crystal's structure and ground state.", "The magnetic order is undecided, since the lowest states are too close to rank with confidence. DFT often gives a metal weak moments that the real one lacks, so this one's may not be real."]}, "run_times": {"this_property": ["r²SCAN single point with electric field gradients (24 atoms, 484 k-points, spin-polarised): 9.0 min on 16 vCPUs (Intel Xeon).", "r²SCAN single point with electric field gradients on a coarser k-mesh as a check (24 atoms, 243 k-points, spin-polarised): 3.9 min on 16 vCPUs (Intel Xeon).", "r²SCAN single point (24 atoms, 243 k-points, spin-polarised): 3.7 min on 16 vCPUs (Intel Xeon).", "Together these used 4.4 vCPU-hours."]}}